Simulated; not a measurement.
{"formula": "Tl(IO3)3", "space_group": "R-3", "property": "band gap", "method": {"name": "HSE06, without phonons or spin–orbit coupling, but for the values that name the coupling", "program": "dft", "known_error": "In our tests on 150 semiconductors to which it gave 1 to 4 eV, HSE06 missed the measured gap by 0.3 eV on average, and was up to about 1 eV too narrow in ionic ones."}, "notes": ["HSE06's band edges were sought on its k-mesh, at points where the ground state's bands lie at or near their edges, and where its own levels pointed to a narrower gap. So a place that symmetry doesn't fix is usually taken from those bands, and is only rough.", "The change that spin–orbit coupling makes to the gap is from HSE06 made self-consistent with it.", "In our tests on five halides of Tl or Pb, HSE06's gap with the coupling was 0.4 to 1.0 eV narrower than the measured one.", "Coordinates of k are in the reciprocal axes of the conventional cell."], "structure": {"cell": {"a": 9.829, "c": 14.155}, "sites": [["Tl", "6c", 0, 0, 0.1751], ["I", "18f", 0.0033, 0.2958, 0.5837], ["O", "18f", 0.0379, 0.1914, 0.2779], ["O", "18f", 0.0357, 0.7546, 0.5407], ["O", "18f", 0.0522, 0.2101, 0.9113]], "relaxed_in": "r²SCAN+rVV10", "starting_structure": "a calculated one from the Materials Project"}, "values": {"band_gap_eV": 3.57, "gap_type": "indirect", "valence_top_at": "near k = (0.04, 0.26, 0.89)", "conduction_bottom_at": "zone-boundary point k = (0, 0, 1.5)", "least_direct_gap_eV": 3.62, "least_direct_gap_at": "zone-boundary point k = (0, 0, 1.5)", "band_gap_with_spin_orbit_eV": 3.56, "least_direct_gap_with_spin_orbit_eV": 3.6}, "ground_state": {"method": "r²SCAN+rVV10", "program": "dft", "energy_above_hull_meV_per_atom": 0, "band_gap_eV": 2.67, "band_gap_with_spin_orbit_eV": 2.66, "magnetic_order": "none"}, "run_times": {"this_property": ["HSE06 single point with band energies, 2 runs (26 atoms, 3×3×3 k-mesh): 42 s (bands at 2 k-points) and 51 s (bands at 4 k-points) on 16 vCPUs (AMD EPYC).", "HSE06+SOC single point with band energies (26 atoms, 3×3×3 k-mesh, bands at 2 k-points): 3.0 min on 32 vCPUs (AMD EPYC).", "Together these used 2.0 vCPU-hours."]}}